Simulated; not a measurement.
{"formula": "Zr5Pb3", "space_group": "P6_3/mcm", "property": "a calculation that gave no result", "of": "relaxed structure and ground state", "method": {"name": "OFR2", "program": "VASP 6.6.1", "in_general": "The crystal is relaxed with density functional theory in VASP, a plane-wave PAW code, using OFR2, a meta-GGA functional that takes the density's Laplacian in place of the orbitals' kinetic energy, with spin. DFT starts from a learned potential's guess (PET-MAD or PET-OMat) where that lies near the starting structure, and from the starting structure too where the guess goes far. A few collinear magnetic orders are tried wherever a moment survives, and the relaxation keeps the starting symmetry unless such an order lowers it. All this is at 0 K, for perfectly ordered crystals, without zero-point energy, spin–orbit coupling, a Hubbard U or long-range dispersion forces. VASP gives the energies, forces and stresses, and our own optimiser moves the atoms and the cell, with the stress corrected for the finite cutoff. In our tests 14 of 17 magnets with up to four atoms gave a result, for 4 to 38 core-hours each, and most larger ones hadn't after three hours on 16 CPUs. Its stress missed its energy's slope by enough to move the volumes of elemental H, Mn and Fe by 4 to 5%, and its forces on Zr were noisy by up to 0.08 eV/Å. Two elements that it doesn't take here converged in it to energies that seem too low by over 0.1 eV per atom, and a compound could do the same."}, "notes": ["Its times may leave out other runs that it had begun."], "structure": {"relaxed_in": null, "starting_structure": "a measured one from the Crystallography Open Database", "before_relaxation": {"space_group": "P6_3/mcm", "cell": {"a": 8.529, "c": 5.852}, "sites": [["Zr", "4d", "1/3", "2/3", 0], ["Zr", "6g", 0.25, 0, 0.25], ["Pb", "6g", 0.61, 0, 0.25]]}}, "notes_on_the_results": {"notes": ["The electrons did not reach self-consistency."]}, "run_times": {"this_calculation": ["VASP, OFR2 single point, with its SCF unconverged, 2 runs (16 atoms, 3×3×3 k-mesh, spin-polarised, light settings): 2.7 to 3.6 h each on 4 vCPUs.", "VASP, check of an input that wasn't run, unfinished: 2 s on 4 vCPUs (AMD EPYC).", "Together these used 25 vCPU-hours."]}}